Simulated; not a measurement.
{"series": "Loss of OH from Ta(OH)ₙCl₅₋ₙ as a radical, in the gas", "what_changes": "the number of OH ligands, n", "about": "These values are gathered from the members' own records, and the series may have further members that aren't given here. A pair of members is compared in the methods that have both. The methods disagree on it if two put it in opposite orders, each by more than any stated margin, and it's otherwise too close to tell if one is within that margin. Signs are counted likewise. A percentage is null where the mean size is within the margin. Agreement between methods doesn't show that they're right.", "quantities": [{"quantity": "the reaction's enthalpy at 298 K, in kJ/mol", "methods_and_checks": ["Single points, in Gaussian bases, on PBE0-D3(BJ) structures, with shared vibrational and spin–orbit terms. CCSD(T) is in a triple-zeta basis, with MP2's correction to quadruple zeta. A member may never have been made. The check that follows covers only the members that are marked as within it. On 30 measured transition metals' bond enthalpies (nearly all to F, Cl or methyl, and none of them to Zr or Hf), ωB97M-V is off by a mean of 18 kJ/mol (4.8%), and passes the marks that were set beforehand."], "members": [{"member": "TaCl4(OH)", "ωB97M-V": 411.7, "PBE0-D3(BJ)": 410.6, "r²SCAN-D4": 423.4, "ωB97M(2)": 424.2, "CCSD(T)": 423.2}, {"member": "TaCl3(OH)2", "ωB97M-V": 428.9, "PBE0-D3(BJ)": 425.6, "r²SCAN-D4": 437.9, "ωB97M(2)": 440.4, "CCSD(T)": 439.9}, {"member": "TaCl2(OH)3", "ωB97M-V": 446.5, "PBE0-D3(BJ)": 440.5, "r²SCAN-D4": 452.7, "ωB97M(2)": 457.8, "CCSD(T)": 458.6}, {"member": "TaCl(OH)4", "ωB97M-V": 461.5, "PBE0-D3(BJ)": 454.6, "r²SCAN-D4": 465.2, "ωB97M(2)": 472.1, "CCSD(T)": 473.1}, {"member": "Ta(OH)5", "ωB97M-V": 465.9, "PBE0-D3(BJ)": 456.5, "r²SCAN-D4": 466.2, "ωB97M(2)": 475.1, "CCSD(T)": 477.5}], "agreement": {"margin": 4.0, "all methods": {"on_each_member's_sign": {"agree": 5, "disagree": 0}, "on_each_pair's_order": {"agree": 9, "disagree": 0, "too_close_to_tell": 1}}, "PBE0-D3(BJ) against ωB97M-V": {"on_each_member's_sign": {"agree": 5, "disagree": 0}, "on_each_pair's_order": {"agree": 9, "disagree": 0, "too_close_to_tell": 1}, "mean_difference": -5.34, "mean_absolute_difference_as_percent_of_the_mean_size": 1.2, "mean_absolute_difference_in_changes_between_members_as_percent_of_their_mean_size": 14.3}, "r²SCAN-D4 against ωB97M-V": {"on_each_member's_sign": {"agree": 5, "disagree": 0}, "on_each_pair's_order": {"agree": 9, "disagree": 0, "too_close_to_tell": 1}, "mean_difference": 6.18, "mean_absolute_difference_as_percent_of_the_mean_size": 1.4, "mean_absolute_difference_in_changes_between_members_as_percent_of_their_mean_size": 19.9}, "ωB97M(2) against ωB97M-V": {"on_each_member's_sign": {"agree": 5, "disagree": 0}, "on_each_pair's_order": {"agree": 9, "disagree": 0, "too_close_to_tell": 1}, "mean_difference": 11.0, "mean_absolute_difference_as_percent_of_the_mean_size": 2.5, "mean_absolute_difference_in_changes_between_members_as_percent_of_their_mean_size": 5.3}, "CCSD(T) against ωB97M-V": {"on_each_member's_sign": {"agree": 5, "disagree": 0}, "on_each_pair's_order": {"agree": 10, "disagree": 0}, "mean_difference": 11.6, "mean_absolute_difference_as_percent_of_the_mean_size": 2.6, "mean_absolute_difference_in_changes_between_members_as_percent_of_their_mean_size": 1.6}}}, {"quantity": "the length of the bond that breaks, in Å", "methods_and_checks": ["Relaxed in PBE0-D3(BJ), in the DFT code. On 33 measured gas-phase bond lengths, PBE0-D3(BJ) is off by a mean of 0.009 Å (0.5%), and passes the marks that were set beforehand."], "members": [{"member": "TaCl4(OH)", "PBE0-D3(BJ)": 1.865}, {"member": "TaCl3(OH)2", "PBE0-D3(BJ)": 1.871}, {"member": "TaCl2(OH)3", "PBE0-D3(BJ)": 1.897}, {"member": "TaCl(OH)4", "PBE0-D3(BJ)": 1.898}, {"member": "Ta(OH)5", "PBE0-D3(BJ)": 1.938}]}]}